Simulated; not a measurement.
{"formula": "MgZrNi2Bi2", "space_group": "I-42d", "property": "quasiparticle band gap", "method": {"name": "G₀W₀ from HSE06 with the DFT code's correction for the incomplete basis, without phonons or spin–orbit coupling, but for the values that name the coupling", "program": "The DFT code, with the basis correction from", "known_error": "In our tests on 5 compounds of Fe, Co or Ni, G₀W₀ from HSE06 with the basis correction and the self-energy's diagonal alone missed 4 measured band gaps by 0.8 eV on average (by 83% in the median) and by 1.8 at worst, and was always too wide. It lay 0.32 eV above one measured optical gap (119%), which an exciton can lower. Spin–orbit coupling was left out of those tests. In our tests on nine simple compounds of Tl, Pb or Bi, with an extrapolated basis, G₀W₀ from r²SCAN was 0.3 eV too wide on average with spin–orbit coupling, and a start from HSE06 adds about 0.25 eV."}, "notes": ["If the gap lies between d levels of Ni, it is among the least sure in GW, and can change by over 0.5 eV with the functional that GW starts from.", "For the gap with spin–orbit coupling, each band edge is moved as the coupling moves it in r²SCAN.", "Coordinates of k are in the reciprocal axes of the conventional cell."], "structure": {"cell": {"a": 6.218, "c": 12.434}, "sites": [["Mg", "4a", 0, 0, 0], ["Zr", "4b", 0, 0, 0.5], ["Ni", "8d", 0.2651, 0.25, 0.125], ["Bi", "8c", 0, 0, 0.2447]], "relaxed_in": "r²SCAN", "starting_structure": "a calculated one from the Open Quantum Materials Database"}, "values": {"band_gap_eV": 0.44, "gap_type": "indirect, but nearly direct", "valence_top_at": "Γ", "conduction_bottom_at": "near k = (0, 0, 0.67)", "least_direct_gap_eV": 0.46, "least_direct_gap_at": "Γ", "numerical_error_eV": 0.25, "quasiparticle_weight_at_valence_top": 0.76, "quasiparticle_weight_at_conduction_bottom": 0.74, "gap_between_the_same_states_in_HSE06_eV": 0.31, "gap_between_the_same_states_with_bare_exchange_eV": 2.4, "band_gap_with_spin_orbit_eV": 0.47, "gap_type_with_spin_orbit": "direct, or nearly so", "conduction_bottom_with_spin_orbit_at": "Γ", "least_direct_gap_with_spin_orbit_eV": 0.47}, "ground_state": {"method": "r²SCAN", "program": "dft", "energy_above_hull_meV_per_atom": 0, "band_gap_eV": 0.28, "band_gap_with_spin_orbit_eV": 0.28, "magnetic_order": "none"}, "notes_on_the_results": {"notes": ["Other k-points, in another valley or along a flat band, lie so near an edge in energy that whether the gap is direct is too close to tell. Taken at face value, the conduction band is 0.02 eV higher at Γ than at a point near k = (0, 0, 0.67).", "On 64 k-points, with the screening and the empty bands cut off at 100 eV, G₀W₀'s gap is an unconverged 0.63 eV between the final edge states. Extrapolating the mesh, from 32 and 64 points, changes that by 0.00 eV. The DFT code's own correction for the incomplete basis, taken from two further runs on that finer mesh, one without it and one with it and with the program's own choice of bands and screening cutoff, changes it by −0.19 eV. An edge lies between the mesh's points, where the correction is interpolated. The numerical error is about ±0.25 eV, mostly from the basis. The basis's share of that error isn't measured for this crystal, but is taken as 40% of the correction, and at least 0.25 eV.", "The compact d levels of Ni converge very slowly with the basis in GW, so where they form a band edge, the gap rests on the DFT code's correction for that basis, and may be off by a few tenths of an eV.", "Spin–orbit coupling changes r²SCAN's gap by under 0.02 eV.", "With the coupling, r²SCAN's least direct gap is 0.30 eV. Its bands are taken not to be inverted, since the states on the gap's two sides don't exchange their weights on the elements.", "As is usual, this G₀W₀ takes only the self-energy's diagonal, and linearises the quasiparticle equation. The weights Z are from the runs without the basis correction.", "The DFT code gives the quasiparticle levels and their correction for the basis, and our own scripts extrapolate them in k-points and interpolate them onto a denser mesh of k-points."]}, "run_times": {"this_property": ["G₀W₀@HSE06 quasiparticle energies with their ground state (12 atoms, 32 k-points, 634 bands, 100 eV screening cutoff): 40 s on 16 vCPUs (AMD EPYC).", "G₀W₀@HSE06 quasiparticle energies with their ground state (12 atoms, 4×4×4 k-mesh, 634 bands, 100 eV screening cutoff): 96 s on 60 vCPUs (Intel Xeon).", "r²SCAN single point with band energies, 3 runs (12 atoms): from 17 s (75 k-points, bands at 8 k-points) to 41 s (5×5×5 k-mesh, bands at 7 k-points) on 4 vCPUs (Intel Xeon), summing to 76 s.", "G₀W₀@HSE06 quasiparticle energies without the basis correction, with their ground state (12 atoms, 4×4×4 k-mesh, 634 bands, 100 eV screening cutoff): 3.8 min on 16 vCPUs (Intel Xeon).", "G₀W₀@HSE06 quasiparticle energies with the basis correction, with their ground state (12 atoms, 4×4×4 k-mesh, 424 bands, 100 eV screening cutoff): 3.6 min on 16 vCPUs (Intel Xeon).", "r²SCAN+SOC single point with band energies, 2 runs (12 atoms, 75 k-points): 12 s (bands at 8 k-points) and 23 s (with a search for the band edges over many further k-points) on 16 vCPUs (AMD EPYC).", "Together these used 4.0 vCPU-hours."]}}